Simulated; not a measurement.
{"formula": "Li2Ga2Se3S", "space_group": "C2", "property": "relaxed structure and formation energy", "method": {"name": "r²SCAN", "program": "dft", "known_error": "On compounds other than oxides and halides in our tests, it missed measured formation enthalpies by 0.06 eV per atom and volumes by 1.6% on average. Its competing phases and elements may have used any of our builds. Put on one zero, their energies agreed within 0.13 meV per atom in nine of ten, but about one magnetic run in fifty ended in another state."}, "notes": ["A learned potential took the relaxation's first steps, and DFT finished it. No distortion of lower symmetry was looked for, except any that an order of spins or orbitals brings, so the crystal may be unstable against one.", "The hull is built from a list of measured and predicted phases of these elements, in the same method. Most of those were relaxed by a learned potential and then loosely by DFT, which in a few left the potential's cell as it was.", "A label such as Se1 counts that element's sites, in the structure's order.", "The formation energy is relative to bcc Li, α-Ga, trigonal Se and orthorhombic S₈.", "Our list of phases has no other structure of this formula, so none was compared.", "The gap in r²SCAN is typically 20 to 30% too narrow, by our tests."], "values": {"formation_energy_eV_per_atom": -1.089, "energy_above_hull_meV_per_atom": 3, "cohesive_energy_eV_per_atom": 3.51, "band_gap_eV": 2.89, "gap_is_direct": true, "least_direct_gap_eV": 2.89, "density_g_per_cm3": 3.9, "volume_Å3_per_atom": 22.45, "magnetic_order": "none", "dimensions_of_bonding": 3, "is_polar": true, "nearest_neighbours_Å": {"Ga–S": 2.3, "Ga–Se": 2.41, "Li–S": 2.44}, "neighbours": {"Li": "1 S at 2.44 Å and 3 Se (2 at 2.54 and 1 at 2.56 Å) [LiSSe₃ tetrahedron, angles 102 to 119°]", "Ga": "1 S at 2.30 Å and 3 Se at 2.41 Å [GaSSe₃ tetrahedron]", "Se1": "2 Ga at 2.41 Å and 2 Li at 2.56 Å", "Se2": "2 Ga at 2.41 Å and 2 Li at 2.54 Å", "S": "2 Ga at 2.30 Å and 2 Li at 2.44 Å"}, "shortest_distances_of_other_pairs_Å": {"Li–Li": 3.76, "Li–Ga": 3.82, "Ga–Ga": 3.84}, "lowest_mixture_of_other_formulas": [{"formula": "LiGaSe2", "space_group": "I-42d", "share_of_atoms": 0.75, "formation_energy_eV_per_atom": -1.058, "structure_is_by_analogy": true}, {"formula": "LiGaS2", "space_group": "Pna2_1", "share_of_atoms": 0.25, "formation_energy_eV_per_atom": -1.193, "structure_is_from": "the Materials Project"}], "energy_above_that_mixture_meV_per_atom": 3}, "structure": {"cell": {"a": 12.082, "b": 5.83, "c": 5.766, "beta": 117.82}, "sites": [["Li", "4c", 0.1182, 0, 0.8566], ["Ga", "4c", 0.1234, 0.5169, 0.3788], ["Se", "2a", 0, 0.283, 0], ["Se", "4c", 0.2501, 0.2641, 0.7355], ["S", "2b", 0, 0.7338, 0.5]], "relaxed_in": "r²SCAN", "before_relaxation": {"source": "a calculated one from the Open Quantum Materials Database", "space_group": "C2", "cell": {"a": 12.165, "b": 5.858, "c": 5.805, "beta": 117.61}, "sites": [["Li", "4c", 0.119, 0, 0.8583], ["Ga", "4c", 0.1231, 0.518, 0.3794], ["Se", "2a", 0, 0.2834, 0], ["Se", "4c", 0.2495, 0.2646, 0.7364], ["S", "2b", 0, 0.7377, 0.5]]}}, "notes_on_the_results": {"notes": ["Through its 3 Se and 1 S, Li shares corners with 4 Li (Li–S/Se–Li 100 to 106°) and 8 Ga. Through its 3 Se and 1 S, Ga shares corners with 8 Li and 4 Ga (Ga–S/Se–Ga 111 to 113°).", "The LiGaSe₂ in the mixture lies 2 meV per atom below a measured form, which is in space group Pna2_1 (COD 1531591).", "No moments survive from a start with parallel spins.", "The band gap is direct, at Γ."]}, "run_times": {"relaxation_and_ground_state": ["The learned potential PET-MAD, first guess at the structure, which DFT may not use (8 atoms): 14 s on 4 vCPUs (AMD EPYC).", "r²SCAN single point, 2 runs (8 atoms): 21 s (60 k-points, spin-polarised) and 29 s (216 k-points) on 4 vCPUs (Intel Xeon).", "r²SCAN relaxation (8 atoms, 60 k-points, 5 steps): 12 s on 4 vCPUs (Intel Xeon).", "r²SCAN single point with band energies, 2 runs (8 atoms, 60 k-points): 6 s (bands at 5 k-points) and 15 s (bands at 103 k-points) on 4 vCPUs (Intel Xeon).", "Together these used 6.5 vCPU-minutes."]}}